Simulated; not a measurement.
{"formula": "ZnGa2Te3S", "space_group": "P1", "property": "effective masses", "method": {"name": "r²SCAN+rVV10 without spin–orbit coupling or phonons, as the bare bands' conductivity masses, averaged over each edge's carriers at 300 K", "program": "The DFT code and BoltzTraP2 26.3.1", "known_error": "In our tests against HSE06 with spin–orbit coupling, r²SCAN's mean masses were 8% off for the electrons of 12 semiconductors and 13% off for the holes of nine, which were mostly too light."}, "notes": ["A carrier's mass is the harmonic mean over directions.", "The distance to the next band is the least at one k-point, among the states within 0.1 eV of the edge.", "Spin–orbit coupling on its heavy atoms can change the masses markedly.", "Coordinates of k are in the reciprocal axes of the conventional cell.", "The remaining notes are on the crystal's structure and ground state.", "The gap in r²SCAN+rVV10 is typically 20 to 30% too narrow, by our tests.", "With spin–orbit coupling a gap in r²SCAN+rVV10 is usually too narrow, so it needn't be nearer the real one than the gap without."], "values": {"electron_mass_mₑ": 0.23, "electron_masses_by_direction_mₑ": {"at 8° from [10−1]": 0.17, "at 21° from the normal to the ac plane": 0.2, "at 25° from [1−11]": 0.43}, "electron_density_of_states_mass_mₑ": 0.24, "effective_density_of_conduction_states_at_300_K_per_cm3": 2.9e+18, "conduction_bottom_at": "zone-boundary point k = (0.5, 0.5, −0.5)", "distance_to_the_next_conduction_band_eV": 0.69, "hole_mass_mₑ": 0.5, "hole_masses_by_direction_mₑ": {"along [110]": 0.24, "at 15° from [011]": 0.63, "at 21° from [1−10]": 3.2}, "hole_density_of_states_mass_mₑ": 1.4, "effective_density_of_valence_states_at_300_K_per_cm3": 4.1e+19, "valence_top_at": "Γ", "distance_to_the_next_valence_band_eV": 0.02}, "structure": {"cell": {"a": 5.817, "b": 5.843, "c": 6.986, "alpha": 114.53, "beta": 113.03, "gamma": 91.38}, "sites": [["Zn", "1a", 0, 0, 0], ["Ga", "1a", 0.5345, 0.5364, 0.0028], ["Ga", "1a", 0.7601, 0.3014, 0.5267], ["Te", "1a", 0.147, 0.1331, 0.7376], ["Te", "1a", 0.3871, 0.8898, 0.2806], ["Te", "1a", 0.9236, 0.4291, 0.2779], ["S", "1a", 0.6452, 0.6459, 0.7617]], "relaxed_in": "r²SCAN+rVV10", "starting_structure": "a calculated one from the Open Quantum Materials Database"}, "ground_state": {"method": "r²SCAN+rVV10", "program": "dft", "energy_above_hull_meV_per_atom": 29, "magnetic_order": "none"}, "run_times": {"this_property": ["r²SCAN+rVV10 single point with band energies, 5 runs (7 atoms, 4×4×4 k-mesh): from 14 s (bands at 265 k-points) to 20 s (bands at 288 k-points) on 16 vCPUs (AMD EPYC), summing to 81 s.", "r²SCAN+rVV10 single point with band energies (7 atoms, 4×4×4 k-mesh, bands at 1 k-point): 16 s on 4 vCPUs (AMD EPYC).", "BoltzTraP2, band interpolation and Boltzmann transport (7 atoms, 5 bands, 665 irreducible k-points): 12 s on 4 vCPUs (AMD EPYC).", "Together these used 23 vCPU-minutes."]}}